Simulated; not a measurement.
{"formula": "SrCaMgF6", "space_group": "P-31c", "property": "Seebeck coefficient against doping and temperature", "of": {"carriers": "electrons"}, "method": {"name": "Boltzmann equation at a constant relaxation time, on r²SCAN's bands with spin–orbit coupling", "program": "The DFT code and BoltzTraP2 26.3.1", "known_error": "In our only tests with gaps over 1 eV in r²SCAN, on three oxides and TiCoSb, whose gaps reach 2.2 eV, it fell short of all 14 measured coefficients, typically by a third. Our checks add no k-points between the lines that a note describes, so a value can occasionally be off by several times what they show, above all where many bands cross near an edge, as in a supercell."}, "notes": ["Each mass is that of one parabolic band with as many electrons and the same conductivity or Seebeck coefficient.", "The values without an axis are for grains of all orientations side by side.", "While one sign of carrier conducts, the coefficient depends on how the relaxation time changes with energy, and not on its length. The second set of values has scattering in proportion to the density of states, which in doped crystals missed measurements by more, nearly always falling short, and sometimes had the wrong sign.", "The highest power factor is sought among the dopings of 10¹⁷ to 10²¹ per cm³ that give the coefficient the carriers' own sign, and leave the Fermi level within 0.5 eV of the gap.", "Doping only moves the Fermi level in the static crystal's bands, which is crude at 10²¹ per cm³. Phonon drag and polarons are left out, and whether the crystal can be so doped or so heated isn't calculated.", "The remaining notes are on the crystal's structure and ground state.", "The gap of a halide in r²SCAN is typically 25 to 35% too narrow, by our tests."], "values": {"net_doping_per_cm3": [1e+18, 1e+19, 1e+20, 1e+21], "seebeck_coefficient_microvolt_per_K": {"300 K": [-420, -228, -77, null], "600 K": [-510, -314, -136, null], "900 K": [-564, -366, -180, null]}, "seebeck_coefficient_with_scattering_by_density_of_states_microvolt_per_K": {"300 K": [-376, -188, null, null], "600 K": [-464, -270, -100, null], "900 K": [-516, -320, -139, null]}, "seebeck_coefficient_by_axis_microvolt_per_K": {"a": {"300 K": [-420, -228, -77, null], "600 K": [-510, -314, -136, null], "900 K": [-563, -366, -179, null]}, "c": {"300 K": [null, null, null, null], "600 K": [-511, -314, -137, null], "900 K": [-564, -367, -181, null]}}, "conductivity_over_relaxation_time_1e18_per_ohm_m_s": {"300 K": [0.049, 0.49, 4.8, null], "600 K": [0.048, 0.48, 4.7, null], "900 K": [0.048, 0.47, 4.7, null]}, "conductivity_over_relaxation_time_by_axis_1e18_per_ohm_m_s": {"a": {"300 K": [0.049, 0.49, 4.8, null], "600 K": [0.048, 0.48, 4.7, null], "900 K": [0.047, 0.47, 4.6, null]}, "c": {"300 K": [null, null, 4.9, null], "600 K": [0.049, 0.49, 4.8, null], "900 K": [0.049, 0.48, 4.8, null]}}, "fermi_level_above_the_conduction_band_bottom_eV": {"300 K": [-0.06, 0.01, 0.13, null], "600 K": [-0.18, -0.05, 0.12, null], "900 K": [-0.31, -0.13, 0.09, null]}, "conductivity_mass_in_electron_masses": {"300 K": [0.57, 0.57, 0.59, null], "600 K": [0.58, 0.58, 0.59, null], "900 K": [0.59, 0.59, 0.6, null]}, "seebeck_mass_in_electron_masses": {"300 K": [0.57, 0.57, 0.57, null], "600 K": [0.57, 0.57, 0.57, null], "900 K": [0.57, 0.57, 0.58, null]}, "highest_power_factor_over_relaxation_time_1e10_W_per_m_K2_s": {"300 K": 3.2, "600 K": null, "900 K": 16}, "doping_at_that_power_factor_per_cm3": {"300 K": 4e+19, "600 K": null, "900 K": 2e+20}, "seebeck_coefficient_at_that_power_factor_microvolt_per_K": {"300 K": -130, "600 K": null, "900 K": -132}, "gap_of_these_bands_eV": 7.67}, "structure": {"cell": {"a": 5.596, "c": 10.064}, "sites": [["Sr", "2b", 0, 0, 0], ["Ca", "2c", "1/3", "2/3", 0.25], ["Mg", "2d", "2/3", "1/3", 0.25], ["F", "12i", 0.0335, 0.372, 0.6405]], "relaxed_in": "r²SCAN", "starting_structure": "a calculated one from the Alexandria database"}, "ground_state": {"method": "r²SCAN", "program": "dft", "energy_above_hull_meV_per_atom": 79, "magnetic_order": "none"}, "notes_on_the_results": {"notes": ["The bands have a gap of 7.67 eV, against a gap of 7.67 eV without spin–orbit coupling.", "Within 0.3 eV of their bottom, the conduction bands have minima at Γ (one valley).", "The sums count the calculated bands' states within 1.2 eV of the band edges, with BoltzTraP2's limit on the Fermi function's argument (fd._FD_XMAX) set to 60. For the second set, our script finds the mean squared velocity at each energy in bins of 0.005 meV, on up to eight randomly shifted k-meshes.", "BoltzTraP2 interpolated the bands from 150 k-points that symmetry leaves distinct, and misses further points near the edges by about 2 meV. The crystal's lattice planes lie up to 10.1 Å apart, so each k-point near a band edge was put on a line of 16 across the zone, at right angles to those planes. As a check, the sums were repeated with lines of half as many, and with a Fourier series that is smoother from one line to the next, each time with other random shifts. That changes the given tables of Seebeck coefficients and conductivities by 5% or less, with a coefficient's size taken as at least 86 μV/K and at most 500. Any that it changes by over 5%, or doesn't give, is null, as is an axis's coefficient wherever its conductivity is. So is any mass or power factor that rests on one, or itself changes by over 10%, or whose best doping isn't settled.", "A Seebeck coefficient is also null where the Fermi level would lie over 0.5 eV beyond the gap, which wasn't calculated."]}, "run_times": {"this_property": ["r²SCAN+SOC single point with band energies, 2 runs (18 atoms, 48 k-points): 10 s (bands at 28 k-points) and 46 s (bands at 57 k-points) on 16 vCPUs.", "r²SCAN+SOC single point with band energies (18 atoms, 48 k-points, bands at 103 k-points): 2.0 min on 16 vCPUs (Intel Xeon).", "BoltzTraP2, band interpolation and Boltzmann transport, 3 runs (18 atoms, 26 bands): from 25 s (78 irreducible k-points) to 38 s (150 irreducible k-points) on 4 vCPUs (AMD EPYC), summing to 92 s.", "BoltzTraP2, band interpolation and search for valleys (18 atoms, 26 bands, 53 irreducible k-points): 3 s on 4 vCPUs (AMD EPYC).", "Together these used 53 vCPU-minutes."]}}